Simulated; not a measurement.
{"formula": "LaGdZn2As2O2", "space_group": "P4mm", "property": "relaxed structure and formation energy", "method": {"name": "r²SCAN", "program": "dft", "known_error": "On compounds other than oxides and halides in our tests, it missed measured formation enthalpies by 0.06 eV per atom and volumes by 1.6% on average. Its competing phases and elements may have used any of our builds. Put on one zero, their energies agreed within 0.13 meV per atom in nine of ten, but about one magnetic run in fifty ended in another state."}, "notes": ["A learned potential took the relaxation's first steps, and DFT finished it. No distortion of lower symmetry was looked for, except any that an order of spins or orbitals brings, so the crystal may be unstable against one.", "The hull is built from a list of measured and predicted phases of these elements, in the same method. Most of those were relaxed by a learned potential and then loosely by DFT, which in a few left the potential's cell as it was.", "A label such as As1 counts that element's sites, in the structure's order.", "Our list of phases has no other structure of this formula, so none was compared.", "Its gap is called direct or indirect in the zone of the magnetic cell, which is twice as large as the crystal's primitive cell and folds its bands.", "r²SCAN can choose the wrong magnetic order, or give one to a crystal that really has none."], "values": {"formation_energy_eV_per_atom": -2.038, "energy_above_hull_meV_per_atom": 6, "cohesive_energy_eV_per_atom": 4.83, "band_gap_eV": 1.09, "gap_is_direct": true, "least_direct_gap_eV": 1.09, "density_g_per_cm3": 6.9, "volume_Å3_per_atom": 18.3, "magnetic_order": "antiferromagnetic", "kind_of_order_is_decided_in_this_method": true, "net_moment_μB_per_formula_unit": 0.0, "dimensions_of_bonding": 3, "is_polar": true, "nearest_neighbours_Å": {"Gd–O": 2.29, "La–O": 2.38, "Zn–As": 2.55}, "neighbours": {"La": "4 O at 2.38 Å and 4 As at 3.36 Å [LaO₄As₄ square antiprism; 1 more As at 4.12 Å]", "Gd": "4 O at 2.29 Å and 4 As at 3.36 Å", "Zn": "4 As at 2.55 Å and 4 Zn at 2.85 Å [ZnAs₄ tetrahedron, angles 104 to 112°]", "As1": "4 Zn at 2.55 Å and 4 Gd at 3.36 Å", "As2": "4 Zn at 2.55 Å and 4 La at 3.36 Å", "O": "2 Gd at 2.29 Å and 2 La at 2.38 Å"}, "shortest_distances_of_other_pairs_Å": {"La–Gd": 3.69, "Gd–Zn": 3.9, "La–Zn": 3.9}, "lowest_mixture_of_other_formulas": [{"formula": "GdZnAsO", "space_group": "P4/nmm", "share_of_atoms": 0.5, "formation_energy_eV_per_atom": -2.002, "structure_is_from": "the Materials Project"}, {"formula": "LaZnAsO", "space_group": "P4/nmm", "share_of_atoms": 0.5, "formation_energy_eV_per_atom": -2.086, "structure_is_from": "the Materials Project"}], "energy_above_that_mixture_meV_per_atom": 6}, "structure": {"cell": {"a": 4.029, "c": 9.021}, "sites": [["La", "1a", 0, 0, 0], ["Gd", "1b", 0.5, 0.5, 0.2599], ["Zn", "2c", 0.5, 0, 0.6297], ["As", "1a", 0, 0, 0.457], ["As", "1b", 0.5, 0.5, 0.8033], ["O", "2c", 0.5, 0, 0.1397]], "relaxed_in": "r²SCAN", "before_relaxation": {"source": "a calculated one from the Open Quantum Materials Database", "space_group": "P4mm", "cell": {"a": 4.032, "c": 8.978}, "sites": [["La", "1a", 0, 0, 0], ["Gd", "1b", 0.5, 0.5, 0.2599], ["Zn", "2c", 0.5, 0, 0.6326], ["As", "1a", 0, 0, 0.4558], ["As", "1b", 0.5, 0.5, 0.8106], ["O", "2c", 0.5, 0, 0.1403]]}}, "notes_on_the_results": {"notes": ["Through its 4 As and 4 O, La shares faces with 4 La, edges with 4 Gd and 4 Zn, and corners with 4 La and 8 Zn. Through its 4 As and 4 O, Gd shares faces with 4 Gd, edges with 4 La and 4 Zn, and corners with 4 Gd and 8 Zn. Through its 4 As, Zn shares edges with 2 La, 2 Gd and 4 Zn, and corners with 4 La, 4 Gd and 4 Zn (Zn–As–Zn 104 to 105°).", "The formation energy is relative to double hcp La, ferromagnetic hcp Gd, hcp Zn, black As (not its usual form) and O₂ molecules.", "At its size, the gap in r²SCAN is typically 20 to 40% too narrow, by our tests, and can be under half the real one."]}, "run_times": {"relaxation_and_ground_state": ["The learned potential PET-OMat, first guess at the structure, which DFT may not use (8 atoms): 9 s on 4 vCPUs (AMD EPYC).", "r²SCAN single point, 10 runs (spin-polarised): from 7 s (8 atoms, 75 k-points, light settings) to 30 s (16 atoms, 128 k-points) on 4 vCPUs, summing to 2.6 min.", "r²SCAN relaxation (8 atoms, 64 k-points, spin-polarised, 6 steps): 26 s on 4 vCPUs (Intel Xeon).", "r²SCAN single point with band energies (16 atoms, 128 k-points, bands at 43 k-points, spin-polarised): 22 s on 16 vCPUs (Intel Xeon).", "r²SCAN single point with band energies (16 atoms, 128 k-points, bands at 3 k-points, spin-polarised): 48 s on 4 vCPUs (Intel Xeon).", "Together these used 22 vCPU-minutes."]}}